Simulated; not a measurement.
{"formula": "Gd3MgO", "space_group": "Pm-3m", "property": "magnetic ground state among collinear orders", "method": {"name": "r²SCAN", "program": "dft", "known_error": "On compounds whose moments are Gd's in our tests, it told rightly whether a magnet has a net moment or is an antiferromagnet in 74 of 88, and gave a net moment to 14 of the 68 antiferromagnets. Its competing phases and elements may have used any of our builds. Put on one zero, their energies agreed within 0.13 meV per atom in nine of ten, but about one magnetic run in fifty ended in another state."}, "notes": ["The moments are spins alone, and a site's is that within a sphere whose radius is about 0.4 of its atom's shortest bond.", "r²SCAN can choose the wrong magnetic order in a metal."], "caution": "Some of these results are doubtful; see the notes after them.", "values": {"magnetic_order": "antiferromagnetic", "net_moment_μB_per_formula_unit": 0.0, "site_moments_μB": {"Gd": [7.09, -7.09, 7.05, -7.05]}, "list_of_orders": [{"order": "spins opposed in 1/3 of the Gd–Gd pairs at 3.46 Å and 1/3 of the bridged Gd–Gd pairs at 4.89 Å", "energy_meV_per_magnetic_atom": -13.5}, {"order": "spins opposed in half of the Gd–Gd pairs at 3.46 Å and all of the bridged Gd–Gd pairs at 4.89 Å", "energy_meV_per_magnetic_atom": -7.9}, {"order": "spins opposed in 2/3 of the Gd–Gd pairs at 3.46 Å and 1/3 of the bridged Gd–Gd pairs at 4.89 Å", "energy_meV_per_magnetic_atom": -6.0}, {"order": "parallel spins", "energy_meV_per_magnetic_atom": 0}]}, "structure": {"cell": {"a": 4.886}, "sites": [["Gd", "3c", 0, 0.5, 0.5], ["Mg", "1a", 0, 0, 0], ["O", "1b", 0.5, 0.5, 0.5]], "relaxed_in": "r²SCAN", "starting_structure": "a calculated one from the Alexandria database"}, "ground_state": {"method": "r²SCAN", "program": "dft", "energy_above_hull_meV_per_atom": 24}, "notes_on_the_results": {"notes": ["By their coarse meshes of k-points, the list's energies can be several meV off.", "Spins are opposed in half of the Gd–Gd pairs at 3.46 Å and in 2/3 at 4.89 Å. The pairs that O bridges at over 140° are Gd–O–Gd at 4.89 Å (180°), 1/3 opposed.", "This is the lowest state found from five collinear starts and from another calculation's result. The list's distances and energies, per Gd, are from rougher runs with fewer k-points, on the structure relaxed from parallel spins. The order that ends lowest has half of Gd–Gd at 3.46 Å and 1/3 of bridged Gd–Gd at 4.89 Å opposed. With the two compared states relaxed and with the full k-points, this state lies 36 meV per Gd below parallel spins. The order that is lowest in the list ends 20 meV per Gd above this one. The list leaves out further states.", "In its magnetic order, a distortion strains the crystal by up to 0.3% and shifts atoms by up to 0.04 Å, which is averaged out in the structure that is given. Before that averaging, Gd has 2 O at 2.44 and 2.45 Å.", "The search for the ground state also went on from the structure and moments of another calculation of this crystal, which had ended lower than its usual starts, and whose times aren't counted here. That calculation began from its own structure, in space group Pnma, which may have been a measured one."]}}